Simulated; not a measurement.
{"property": "capture of carriers at a defect's level", "host": "α-quartz SiO₂", "formula": "SiO2", "space_group": "P3_221", "defect": "C on a site of O next to N on a site of O", "symbol": "C_O–N_O", "level": "(-1/-2)", "method": "Every value is calculated by DFT, and not measured, in our plane-wave PAW DFT code. Each is under its method's name: the screened hybrid HSE06; DD-r²SCAN, which is r²SCAN with a share of 1/ε∞ = 0.417 of unscreened exact exchange; the middle-range hybrid HISS; or plain r²SCAN, whose gap is too narrow. The cell has 144 sites, on r²SCAN's lattice, with one mean-value k-point and smooth cutoffs centred on 510 eV (HSE06 and HISS) and 540 eV (DD-r²SCAN and r²SCAN). Each charge's start came from a search of many sites, shapes and spins in r²SCAN and HSE06, on an earlier build. HSE06 relaxed those starts. To find two states that a downhill path joins, one charge's structure is then given the other charge and relaxed. Each method relaxed both states at those spins, and followed each along the line through the minima, with closed shells kept unpolarised. Lower electronic states were searched for at both minima's structures, and not at the other points. The points take a looser SCF tolerance than the default, which moved a test's energy by under 0.2 meV. Where the carrier leaves its orbital on the defect, the difference of the two curves is extended as a straight line. Levels have Kumagai and Oba's correction (Phys. Rev. B 89, 195205), and count from that method's own band edges. The ions beyond the cell are added, as a second vibration that a point charge displaces, to the relaxation energies, Huang–Rhys factors, light, barriers and cross-sections. Cross-sections follow Alkauskas, Yan and Van de Walle (Phys. Rev. B 90, 075202), on each method's anharmonic curves. All take HSE06's electron–phonon coupling with the bands within 26 meV of the edge, uncorrected for the cell's charge, and a point charge's Sommerfeld factor at HSE06's harmonic mean mass. That analysis is by our own code. There is no spin–orbit coupling, dispersion term, vibrational entropy or narrowing of the gap by vibrations.", "lab_check": {"result": "This kind missed most of the marks that were set before it was compared with measurements. Only its levels passed. The figures are HSE06's, mostly for Si, Ge and GaN, and no gate oxide or silicon nitride was checked.", "levels": "Passed in HSE06 and DD-r²SCAN, and missed in the other two. 55 of 57 were found, and missed by 0.13 eV on average (10% of the gap), and by up to 0.67. DD-r²SCAN's missed by 0.13, HISS's by 0.18 and r²SCAN's by 0.28. Differences within a host missed by 0.14 eV, which is 90% of their mean size, though those over 0.2 eV had the right sign in 93% of pairs. The only three in oxides (Ga₂O₃ and ZnO) were all about 0.4 eV too shallow (34 to 71% of their depth). HSE06's gaps of GaN and AlN are 8% too narrow, and the other hybrids' 5 to 16% too wide. Oxides' gaps may be further off.", "relaxation_energies": "Missed. 20 were too large by 0.17 eV on average (53% of the measured mean), as an offset and not a factor, and the other hybrids' were larger still. In GaN about 0.07 eV of that comes from how the measured ones are defined. Changes within a host were good to 28%, and those over 0.1 eV had the right sign in 96% of pairs. Ten phonon energies were 37% too low, largely as they leave out the ions beyond the cell.", "light": "Missed. All 16 energies were too low, by 0.45 eV on average (17%; DD-r²SCAN's missed by 12% and HISS's by 11%) and by up to 1.3 in ZnO, though changes over 0.2 eV within a host all had the right sign. Ten widths in GaN were within 11% on average, but their order was unreliable.", "cross_sections": "Missed badly. 30 of 44 got a value. The 16 that release under three times their relaxation energy were off by a median factor of 10, and by up to 10⁵. The other 14 were off by a median factor of about 6,000, and by up to 10¹⁰ or more, nearly all too low, as were all 7 at attractive centres.", "barriers": "Missed. The cross-sections' own had a value for only 11, which missed by 0.02 eV on average, or as much as their size. Of the 16 classical barriers on the curves, 8 were under 0.1 eV, and the rest were 0.12 to 2.3 eV. So a high barrier or a small cross-section here doesn't show that the real capture is slow."}, "known_error": "A random sample, of 69 levels of 25 defects, was repeated in HSE06 in a cell about twice as large, at one k-point. In gaps over 2 eV the levels moved by 0.3% of the gap on average, the relaxation energies by 1.5% of their mean and the barriers by 5% of theirs. In narrower gaps those were 1.3%, 7% and 27%, the last mostly in a few cases. Cross-sections typically moved under twofold, but at worst by over 10⁵ (in Ge). By the later, fuller set of those repeats, about one in nine distances between the minima, and one in seven Huang–Rhys factors, moved by 10% or more. Searching 26 crossings in all coordinates changed their barriers by about 20% of their mean, and lowered 5 by over 0.1 eV. In a small cell, VASP's HSE06 repeated 172 sums of the two relaxation energies to 0.3% of their mean in the wider gaps, and to 0.5% in the narrower. In one more it ended in another electronic state, and was 55% higher. A barrier that rests on an extended curve is rough. Searching 61 defects again, with three times the random moves, found a lower state at 7 of their 183 stable charges (4%).", "definitions": "Q is the mass-weighted distance along the straight line from the higher charge's minimum (x = 0) to the lower's (x = 1). A charge's relaxation energy is its energy at the other's structure above its own minimum. Its phonon energy is from the cell's curvature along Q about that minimum, and its Huang–Rhys factor counts the phonons in its relaxation. A barrier on the curves is the least classical energy at which the two states meet, with the carrier at its band's edge. Tunnelling or a crossing off the line can make a real activation energy far lower, and a repulsive centre's field adds to it. Marcus's is (released − λ)²/4λ, for the mean relaxation energy λ, where the two are within twofold. A capture is inverted if it releases more than the final charge's relaxation energy. Light's energies are vertical ones, between the level and that band's edge. They're given where they lie in the gap and both charges keep the carrier on the defect, and don't show that it glows. A width is at half height, for a Gaussian. It takes one vibration along the line for all those in the cell, and so is narrower than they would give wherever soft and stiff ones both take part. A cross-section is for direct capture by many phonons alone, into one final structure, and is the coefficient over √(3kT/m), with the density-of-states mass. It leaves out capture through excited or hydrogen-like states, other vibrations, Auger capture and light, so a real one can be far larger. The carrier is taken to be in its band, though many oxides trap holes by themselves. A host's atom between the sites, with an empty site beside it, has sometimes just swung aside by about 1 Å, with its bonds whole. A small v is a vacancy.", "notes_with_values_in_HSE06_unless_they_name_another_method": ["Some of these results are doubtful; see the notes after them."], "band_gap_eV": {"HSE06": 7.82, "DD-r²SCAN": 10.58, "HISS": 8.97, "r²SCAN": 6.61}, "level_above_valence_band_eV": {"HSE06": 6.69, "DD-r²SCAN": 8.17, "HISS": 7.39, "r²SCAN": 5.52}, "distance_between_the_minima_u½Å": {"HSE06": 11.09, "DD-r²SCAN": 11.85, "HISS": 11.65, "r²SCAN": 10.77}, "longest_move_of_an_atom_Å": {"HSE06": 1.46, "DD-r²SCAN": 1.45, "HISS": 1.46, "r²SCAN": 1.44}, "part_of_each_relaxation_energy_from_ions_beyond_the_cell_eV": 0.33, "states": [{"charge": -1, "net_spin_μB": 0, "structure_in_HSE06": "One C lies between the sites, with 1 N at 1.57 Å and 2 Si at 1.77 to 1.79 Å. One N lies 0.50 Å from a 2-fold site of O, with 1 C at 1.57 Å and 2 Si at 1.70 Å. A 2-fold site of O is empty, 1.34 Å from the C and 2.89 Å from the N. Those two atoms are 1.57 Å apart.", "relaxation_energy_eV": {"HSE06": 2.77, "DD-r²SCAN": 2.75, "HISS": 2.84, "r²SCAN": 2.42}, "phonon_energy_meV": {"HSE06": 49, "DD-r²SCAN": 47, "HISS": 49, "r²SCAN": 46}, "Huang_Rhys_factor": {"HSE06": 53.0, "DD-r²SCAN": 54.0, "HISS": 54.0, "r²SCAN": 48.0}}, {"charge": -2, "net_spin_μB": 1, "structure_in_HSE06": "One C lies 0.35 Å from a 2-fold site of O, with 2 Si at 1.74 to 1.75 Å. One N lies on a 2-fold site of O, with 2 Si at 1.61 to 1.62 Å. Those two atoms are 3.34 Å apart.", "relaxation_is_a_rough_one_from_an_extended_curve_in": "HSE06, DD-r²SCAN, HISS and r²SCAN", "relaxation_energy_eV": {"HSE06": 3.78, "DD-r²SCAN": 4.29, "HISS": 4.25, "r²SCAN": 3.71}, "phonon_energy_meV": {"HSE06": 20, "DD-r²SCAN": 19, "HISS": 20, "r²SCAN": 20}, "Huang_Rhys_factor": {"HSE06": 180.0, "DD-r²SCAN": 210.0, "HISS": 200.0, "r²SCAN": 170.0}}], "electron_capture": {"reaction": "C_O–N_O(-1) + e⁻ → C_O–N_O(-2)", "centre": "repulsive", "energy_released_eV": {"HSE06": 1.13, "DD-r²SCAN": 2.41, "HISS": 1.58, "r²SCAN": 1.09}, "Marcus's_barrier_eV": {"HSE06": 0.35, "DD-r²SCAN": 0.09, "HISS": 0.27, "r²SCAN": 0.32}, "absorbed_light_that_frees_the_carrier_eV": {"HSE06": 3.9, "DD-r²SCAN": 5.16, "HISS": 4.43, "r²SCAN": 3.5}, "doubts_on_the_cross_section": "A point charge overstates the repulsion of so heavy or weakly screened a carrier.", "direct_multiphonon_cross_section_at_300_K_cm²": {"HSE06": "under 1e-24", "DD-r²SCAN": "under 1e-24", "HISS": "under 1e-24", "r²SCAN": "under 1e-24"}, "in_HSE06": {"coupling_eV_per_u½Å": 0.02, "coupling_taken_at": "C_O–N_O(-2)", "Sommerfeld_factor_at_300_K": 3.5e-05}}, "hole_capture": {"reaction": "C_O–N_O(-2) + h⁺ → C_O–N_O(-1)", "centre": "attractive", "energy_released_eV": {"HSE06": 6.69, "DD-r²SCAN": 8.17, "HISS": 7.39, "r²SCAN": 5.52}, "barrier_on_the_curves_eV": {"HSE06": "not found, as the level stops moving", "DD-r²SCAN": "not found, as the level stops moving", "HISS": "not found, as the level stops moving", "r²SCAN": "not found, as the level stops moving"}, "Marcus's_barrier_eV": {"HSE06": 0.89, "DD-r²SCAN": 1.54, "HISS": 1.04, "r²SCAN": 0.49}, "emitted_light_eV": {"HSE06": 3.93, "DD-r²SCAN": 5.42, "HISS": 4.55, "r²SCAN": 3.11}, "no_cross_section": "The curves give none."}, "agreement_between_methods": {"the_level_lies": {"in the gap's upper half": "HSE06, DD-r²SCAN, HISS and r²SCAN"}, "the_electron's_capture_is": {"not inverted": "HSE06, DD-r²SCAN, HISS and r²SCAN"}, "the_hole's_capture_is": {"inverted": "HSE06, DD-r²SCAN, HISS and r²SCAN"}, "range_of_λ_among_the_hybrids_as_percent_of_its_mean": 8}, "atoms_in_HSE06": {"orbital_that_takes_the_carrier": "By Löwdin's projections at x = 0.5 and one k-point, which can make like atoms differ, it has 61% on C1 (mostly p) and 20% on N1 (mostly p), and 0% on the half of the atoms that is furthest from the defect.", "bonds_and_near_distances_that_change_most_Å_from_-1_to_-2": ["C1–N1 1.572 → 3.337", "Si1–N1 1.702 → 1.606", "Si2–N1 1.702 → 1.616", "O4–Si2 1.614 → 1.658", "Si3–C1 1.787 → 1.747", "Si2–O3 1.624 → 1.659"], "columns": "atom | place at x = 0, in Å from the defect's middle | move to x = 1, in Å | moments at x = 0 and 1, in μB | Bader charges likewise", "nearest_atoms": ["C1 | 0.04 -0.01 -0.12 | 1.24 0.77 -0.15 | 0.00 0.65 | -1.75 -2.15", "N1 | -1.26 -0.50 0.61 | -0.32 -0.15 0.11 | 0.00 0.02 | -1.97 -2.33", "Si1 | -2.87 -0.73 0.09 | -0.21 -0.15 0.09 | 0.00 0.00 | 3.30 3.29", "Si2 | -0.65 -1.20 2.03 | 0.01 0.04 -0.10 | 0.00 0.01 | 3.30 3.29", "Si3 | 1.40 -1.08 0.29 | 0.35 0.24 -0.06 | 0.00 0.10 | 3.21 3.21", "Si4 | -0.12 1.05 -1.54 | 0.36 0.12 -0.08 | 0.00 0.11 | 3.21 3.20", "O1 | 1.23 1.64 -2.34 | -0.09 0.11 -0.55 | 0.00 0.02 | -1.67 -1.68", "O2 | 2.89 -0.58 0.82 | 0.45 -0.26 -0.11 | 0.00 0.01 | -1.68 -1.69", "O3 | -0.49 -0.12 3.23 | -0.09 0.01 -0.02 | 0.00 0.00 | -1.68 -1.68", "O4 | -1.57 -2.39 2.61 | 0.46 -0.17 0.06 | 0.00 0.00 | -1.68 -1.68"]}, "curves_in_HSE06": {"columns": "x | Q in u½Å | the cell's energy in eV above its own minimum, of C_O–N_O(-1) | of C_O–N_O(-2). Brackets mark a point that the curve leaves out, as one charge's electrons are changing their state there or before it, and a dash one that wasn't obtained.", "points": ["-0.22 | -2.49 | 2.662 | (5.038)", "-0.18 | -1.98 | 1.448 | (3.831)", "-0.13 | -1.41 | 0.629 | (3.019)", "-0.09 | -1.01 | 0.287 | (2.681)", "0.00 | 0.00 | 0.000 | (2.404)", "0.10 | 1.11 | 0.196 | (2.549)", "0.20 | 2.22 | 0.594 | 2.116", "0.30 | 3.33 | 1.023 | 1.624", "0.40 | 4.44 | 1.405 | 1.228", "0.50 | 5.55 | 1.710 | 0.905", "0.60 | 6.66 | 1.936 | 0.630", "0.70 | 7.76 | 2.094 | 0.390", "0.80 | 8.87 | 2.208 | 0.192", "0.90 | 9.98 | 2.309 | 0.053", "1.00 | 11.09 | 2.434 | 0.000", "1.17 | 12.94 | 2.810 | 0.185", "1.29 | 14.36 | 3.332 | 0.627", "1.43 | 15.83 | 4.160 | 1.419", "1.56 | 17.33 | 5.348 | 2.614"]}, "host_crystal": {"primitive_cell_Å": ["4.9192 0.0000 0.0000", "-2.4596 4.2602 0.0000", "0.0000 0.0000 5.4160"], "supercell_matrix": [[-2, 1, 0], [-2, -3, 0], [2, 1, 2]], "nearest_image_Å": 13, "means_over_directions_in_r²SCAN": {"optical_permittivity": 2.4, "static_permittivity": 4.5, "mean_longitudinal_optical_phonon_meV": 124}, "masses_of_one_band_and_valley_in_HSE06": {"electron": {"density_of_states": 0.49, "harmonic_mean": 0.49}, "hole": {"density_of_states": 4.2, "harmonic_mean": 3.0}}}, "notes_on_the_results": {"notes_with_values_in_HSE06_unless_they_name_another_method": ["This C_O–N_O(-1) lies 0.30 eV above the lowest that was found at that charge, and so is metastable. The level between the two charges' lowest states is at 6.99 eV from the valence band's edge.", "In C_O–N_O(-1), C has left its site.", "At the other charge's structure C_O–N_O(-1) has a lower electronic state than the one whose values are given: by 0.69 eV in HSE06 (net spin 2 μB), 1.13 eV in DD-r²SCAN (net spin 2 μB), 0.92 eV in HISS (net spin 2 μB) and 0.70 eV in r²SCAN (net spin 2 μB).", "C_O–N_O(-2) is never the lowest charge (a negative U), by at least 0.39 eV: -1 and -3 are equal at 6.60 eV from the valence band's edge.", "In the search for starts this pair at -2 lay above its separated parts at every Fermi level, so there it isn't bound, and would last only while they can't move.", "In HSE06, DD-r²SCAN, HISS and r²SCAN the level stops moving along the line before it reaches the valence band. An excited state, which an extended curve may follow, or other motions could still take it there, so this doesn't show that holes are captured slowly.", "In HSE06, DD-r²SCAN, HISS and r²SCAN an atom moves by over 0.6 Å, so one straight vibration describes the change only roughly.", "A level that involves a strongly relaxed state can depend on the cell. "]}, "run_times": ["HSE06 relaxation and search for lower electronic states in our DFT code, 4 runs (144 atoms): 16 to 31 s each on one H100.", "HSE06 in our DFT code: both charges' relaxations, the points of both curves, and the searches for lower electronic states (144 atoms): 177 s on one H100.", "HSE06 relaxation of the perfect supercell, and band edges in the primitive cell, in our DFT code (144 atoms): 15 s on one H200.", "HSE06 electron–phonon couplings with the band edges in our DFT code (144 atoms): 80 s on one H100.", "DD-r²SCAN in our DFT code: both charges' relaxations, the points of both curves, and the searches for lower electronic states (144 atoms): 278 s on one H100.", "DD-r²SCAN relaxation of the perfect supercell, and band edges in the primitive cell, in our DFT code (144 atoms): 14 s on one H200.", "HISS in our DFT code: both charges' relaxations, the points of both curves, and the searches for lower electronic states (144 atoms): 258 s on one H100.", "HISS relaxation of the perfect supercell, and band edges in the primitive cell, in our DFT code (144 atoms): 24 s on one H200.", "r²SCAN in our DFT code: both charges' relaxations, the points of both curves, and the searches for lower electronic states (144 atoms): 791 s on 32 vCPUs (Intel Xeon 6975P-C).", "r²SCAN relaxation of the perfect supercell, and band edges in the primitive cell, in our DFT code (144 atoms): 10 s on 32 vCPUs (AMD EPYC)."]}